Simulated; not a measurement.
{"formula": "NaPb2AcS4", "space_group": "I4/mmm", "property": "refractive index and optical absorption", "method": {"name": "r²SCAN+rVV10 by independent particles, moved to HSE06's gap, without excitons, local fields, phonons or spin–orbit coupling", "program": "dft", "known_error": "In our test on PbTe, whose gap spin–orbit coupling nearly closes, this method falsely made it a solar cell of 28% efficiency."}, "notes": ["If p, d or f levels of Pb form a band edge, spin–orbit coupling mixes them, which can shrink the spread between polarisations.", "The onsets share the error of HSE06's gap. In our tests on 56 compounds of Tl, Pb or Bi, HSE06 without spin–orbit coupling missed the measured gap by 0.5 eV on average, and was usually too wide.", "Coordinates of k are in the reciprocal axes of the conventional cell.", "The remaining notes are on the crystal's structure and ground state.", "The ground state's two gaps alone don't show whether spin–orbit coupling has inverted the bands.", "Without spin–orbit coupling, the gap in r²SCAN+rVV10 of a compound of Pb, Bi or Po can be far wider than the real one, as it is in PbTe and Bi₂Te₃.", "With spin–orbit coupling a gap in r²SCAN+rVV10 is usually too narrow, unless the bands are inverted, so it needn't be nearer the real one than the gap without."], "caution": "Some of these results are doubtful; see the notes after them.", "values": {"refractive_index_at_long_wavelengths": 2.99, "electronic_permittivity": 8.92, "refractive_index_at_589_nm": 3.59, "birefringence_at_long_wavelengths": 0.031, "birefringence_at_589_nm": 0.003, "abbe_number": null, "onset_of_direct_absorption_at_1_per_μm_eV": 1.5, "onset_above_band_gap_eV": 0.16, "onset_of_direct_absorption_at_10_per_μm_eV": 2.3, "direct_absorption_at_589_nm_per_μm": 6.4, "efficiency_of_an_ideal_solar_cell_0.5_μm_thick_by_direct_absorption_percent": 28.3}, "structure": {"cell": {"a": 5.952, "c": 11.929}, "sites": [["Na", "2a", 0, 0, 0], ["Pb", "4d", 0, 0.5, 0.25], ["Ac", "2b", 0, 0, 0.5], ["S", "4c", 0, 0.5, 0], ["S", "4e", 0, 0, 0.2502]], "relaxed_in": "r²SCAN+rVV10", "starting_structure": "a calculated one from the Alexandria database"}, "ground_state": {"method": "r²SCAN+rVV10", "program": "dft", "energy_above_hull_meV_per_atom": 0, "magnetic_order": "none"}, "notes_on_the_results": {"notes": ["Spin–orbit coupling takes much of HSE06's gap, so this spectrum, which lacks it, may be far from the real one.", "Every transition is moved up by 0.22 eV, which makes the least direct gap 1.34 eV, as in HSE06. That is also its band gap.", "The transition across r²SCAN+rVV10's least direct gap, at the zone-boundary point k = (0.5, 0.5, 0), is allowed: its Kane energy 2|p|²/m is 1.91 eV, as a mean over polarisations (2.9 across c and 0.00 along c).", "Some polarisation reaches 1 per μm at 1.42 eV, and at 1.76 eV all of them do, a spread of 0.34 eV. By axis, it is first reached at 1.42 eV across c and 1.76 eV along c.", "Up to 8 eV, the mean ε₂, smoothed by 0.1 eV, has peaks of 15 at 3.6 eV and 7.5 at 6.9 eV.", "Light of 589 nm lies above the direct gap, so the index there is the real part of a complex one, which we haven't tested and which can change fast with the wavelength. The mean index rises by 0.3694 from 656 to 486 nm, for an Abbe number of 7.0, which doesn't count, since the crystal absorbs at or near those wavelengths.", "Sunlight (AM1.5G) offers 35.1 mA/cm² above the band gap of 1.34 eV, of which a film 500 nm thick on a mirror, with no reflection at its front, absorbs 29.6. With only the radiative loss of a perfect absorber with that gap, a film's efficiency would be 28.3%.", "Spin–orbit coupling, which is left out, narrows the least direct gap by 0.74 eV, and may move the onsets by as much. The absorption at 589 nm could then be much stronger. A solar cell's efficiency could be far from this one."]}, "run_times": {"this_property": ["HSE06 single point with band energies (8 atoms, 75 k-points, bands at 4 k-points): 34 s on 16 vCPUs (Intel Xeon).", "r²SCAN+rVV10 single point with independent-particle optics, 2 runs (8 atoms, 75 k-points): 35 s (1 k-point for the optics, 25 empty bands) and 3.5 min (51 empty bands, k·p interpolation between the k-points) on 4 vCPUs (Intel Xeon).", "Together these used 26 vCPU-minutes."]}}